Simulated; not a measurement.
{"formula": "Ni3Si", "space_group": "Pm-3m", "property": "thermal expansion", "method": {"name": "the quasi-harmonic approximation to first order (Grüneisen's relation), by finite displacements in r²SCAN", "program": "The DFT code for the forces and stresses, with our own scripts for the phonons and their sums", "known_error": "In our test of r²SCAN on 24 metals, mostly elements, the mean coefficient near 300 K was typically 10% from the measured one, and nine in ten were within 27%."}, "notes": ["The phonons are frozen waves at 3 special wavevectors, in supercells of up to 16 atoms, with the crystal pulled and pushed by up to 0.8%.", "The modes and the stiffness are kept as at 0 K, so above 300 K a real crystal's coefficient usually rises further than these do.", "The full quasi-harmonic approximation, which lets the crystal soften as it swells, is no surer than the first order. Here the full approximation takes each frequency as a straight line in the strain. In our test on seven cubic crystals, a fifth to a third of its rise over the first-order value came from that simplification.", "In our test, a finer set of wavevectors typically moved the Grüneisen parameter of a group of modes by under 0.1, but by up to 0.4, and its mean frequency by up to 6%.", "The listed modes are at the volume of 0 K, and their Grüneisen parameters are for pressure from all sides. A single mode's is less sure than a group's, above all at a low frequency.", "Left out are defects, melting and other changes of phase, and any anharmonicity beyond the modes' shift with strain.", "In our test the first-order coefficient in plain r²SCAN was 15% too low for Ti, and 11% for Cu.", "A mean coefficient is over the directions, and at one temperature unless a range is named. The bulk moduli are Reuss's bound. Those at 0 and 300 K are the static lattice's at those temperatures' volumes, so they have only the softening that comes from swelling. The modes are grouped by frequency, and their Grüneisen parameters are weighted by heat capacity. Those, the thermal pressures and any compliances are at the volume of 0 K with zero-point motion, and the mean coefficient is the thermal pressure over three times the modulus there.", "Wavevectors q are in the reciprocal axes of the conventional cell."], "caution": "The crystal's structure or ground state is in some doubt; see the notes after the results.", "values": {"mean_linear_expansion_at_300_K_1e-6_per_K": 11.1, "mean_linear_expansion_by_temperature_1e-6_per_K": {"100 K": 5.7, "200 K": 9.8, "300 K": 11.1, "400 K": 11.7, "500 K": 11.9, "700 K": 12.2, "1000 K": 12.5, "1300 K": 12.6}, "mean_linear_expansion_from_300_to_1000_K_1e-6_per_K": 12.1, "fully_quasi_harmonic_expansion_at_300_K_1e-6_per_K": 11.8, "electrons_part_of_expansion_1e-6_per_K": 0.1, "mean_gruneisen_parameter_at_300_K": 2.17, "mean_frequency_by_third_of_the_modes_cm-1": {"lowest": 147, "middle": 235, "highest": 311}, "gruneisen_parameter_by_third_of_the_modes": {"lowest": 2.3, "middle": 2.0, "highest": 2.2}, "part_of_mean_expansion_by_third_of_the_modes_1e-6_per_K": {"lowest": 4.1, "middle": 3.5, "highest": 3.4}, "thermal_pressure_at_300_K_MPa_per_K": 7.8, "zero_point_swelling_percent_of_volume": 0.6, "volume_at_300_K_Å3_per_atom": 10.52, "density_at_300_K_g_per_cm3": 8.05, "static_bulk_modulus_GPa": 240, "bulk_modulus_at_0_K_GPa": 234, "bulk_modulus_at_300_K_GPa": 228, "heat_capacity_at_constant_pressure_at_300_K_J_per_K_mol_atoms": 23.2, "specific_heat_at_300_K_J_per_g_K": 0.454, "electrons_part_of_heat_capacity_J_per_K_mol_atoms": 0.3, "calculated_wavevectors": [{"at": "q = (1/4, 0, 0)", "percent_of_zone": 25.0, "modes_as_cm-1_and_gruneisen_parameter": [[96, 1.9], [96, 1.9], [147, 1.9], [201, 2.25], [201, 2.25], [203, 2.27], [255, 2.43], [255, 2.43], [282, 1.77], [322, 2.18], [322, 2.18], [330, 2.25]]}, {"at": "q = (1/2, 1/4, 0)", "percent_of_zone": 50.0, "modes_as_cm-1_and_gruneisen_parameter": [[128, 2.5], [158, 1.9], [172, 2.28], [191, 2.23], [196, 1.85], [241, 1.66], [263, 2.17], [280, 2.54], [286, 1.9], [295, 2.54], [310, 1.9], [318, 2.2]]}, {"at": "q = (1/2, 1/2, 1/4)", "percent_of_zone": 25.0, "modes_as_cm-1_and_gruneisen_parameter": [[76, 4.0], [123, 2.9], [123, 2.9], [190, 1.46], [209, 1.55], [209, 1.55], [226, 1.63], [233, 1.84], [319, 2.57], [319, 2.57], [320, 2.48], [339, 2.01]]}]}, "measured": ["Measured: density 7.857 g/cm³ (X-ray).", "Measured: density 7.91 g/cm³ (X-ray).", "Measured: linear thermal expansion coefficient 9 10⁻⁶/K (293 to 643 K).", "Measured: linear thermal expansion coefficient 9 10⁻⁶/K (300 K)."], "structure": {"cell": {"a": 3.464}, "sites": [["Ni", "3c", 0, 0.5, 0.5], ["Si", "1a", 0, 0, 0]], "relaxed_in": "r²SCAN", "starting_structure": "a calculated one from the Materials Project"}, "ground_state": {"method": "r²SCAN", "program": "dft", "energy_above_hull_meV_per_atom": 0, "magnetic_order": "none"}, "notes_on_the_results": {"notes": ["The wavevectors were chosen by the learned potentials PET-OMAD and PET-MAD, which give 12.1 and 11.6 × 10⁻⁶/K for the mean coefficient at 300 K, on structures that the potentials relaxed and DFT didn't. In our tests such a set typically missed a denser one's mean coefficient by 1%, and one time in ten by 4%.", "No mode at these wavevectors has a negative Grüneisen parameter.", "In DFT the crystal has no imaginary mode at the wavevectors that were calculated for these numbers, near the volume that zero-point motion gives it. The electrons are smeared by 0.25 eV, which can hide an instability that comes from states near the Fermi level. The crystal is stable throughout the zone in the learned potentials PET-OMAD, PET-MAD and PET-OMat, on structures that the potentials relaxed and DFT didn't.", "A separate calculation of its harmonic spectrum, by frozen waves, found no imaginary mode at its own wavevectors.", "The remaining notes are on the crystal's structure and ground state.", "Learned potentials relaxed some other structures of this formula and put them higher, and DFT didn't calculate them, so one may still be lower."]}, "run_times": {"this_property": ["The learned potential PET-OMAD, relaxation, and quasi-harmonic phonons in supercells (4-atom unit cell): 41 s on 4 vCPUs (AMD EPYC).", "The learned potential PET-MAD, relaxation, and quasi-harmonic phonons in supercells (4-atom unit cell): 65 s on 4 vCPUs (AMD EPYC).", "The learned potential PET-OMat, relaxation, and quasi-harmonic phonons in supercells (4-atom unit cell): 37 s on 4 vCPUs (AMD EPYC).", "r²SCAN single point, 6 runs (4 atoms, 3,456 k-points): 10 to 13 s each on 4 vCPUs (AMD EPYC), summing to 68 s.", "r²SCAN single point, 10 runs (16 atoms): from 22 s (160 k-points) to 31 s (200 k-points) on 16 vCPUs (AMD EPYC), summing to 4.5 min.", "Together these used 86 vCPU-minutes."]}}